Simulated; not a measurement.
{"formula": "Ag3CuIn4Te8", "space_group": "P-4", "property": "Raman spectrum", "method": {"name": "harmonic modes at Γ, from force constants by displacements in r²SCAN+rVV10, and Born charges and Raman tensors by perturbation theory in r²SCAN, with Placzek's formula for a powder's areas at 532 nm and 300 K, off resonance", "program": "The DFT code, with our own scripts for the modes, their symmetries and their areas", "known_error": "In our tests on 40 insulators, half of 110 measured Raman lines were met within 1.4%, and nine in ten within 7%."}, "notes": ["Strongest means of largest area. Widths aren't calculated, and a narrow line may stand taller.", "Only a few kinds of bond are examined in naming a mode's motion, so it may also stretch others.", "Polar modes are given at their transverse frequencies, with only the Raman area that is scattered within about 15 cm⁻¹ of those. Their longitudinal and oblique waves scatter at other frequencies, and are left out of the lines, the total and the shares.", "Copper's filled 3d levels lie too high in r²SCAN, which often makes the gap far too narrow, so the electrons' response may be several times too large.", "Stability away from Γ wasn't calculated.", "The values leave out spin–orbit coupling.", "The remaining notes are on the crystal's structure and ground state.", "The ground state's two gaps alone don't show whether spin–orbit coupling has inverted the bands.", "r²SCAN+rVV10 puts Cu's and Ag's filled d levels too high, so such a compound's gap is typically 0.6 to 1.1 eV too narrow, and can close.", "With spin–orbit coupling a gap in r²SCAN+rVV10 is usually too narrow, unless the bands are inverted, so it needn't be nearer the real one than the gap without."], "caution": "Some of these results are doubtful; see the notes after them.", "values": {"lines_allowed_by_symmetry": 32, "strongest_line_cm-1": null, "strongest_line_percent_of_area": null, "strongest_line_efficiency_1e-9_per_cm_per_sr": null, "total_efficiency_1e-9_per_cm_per_sr": null, "lines": [{"frequency_cm-1": 25, "symmetry": "E", "area_percent_of_strongest": null, "kinetic_energy_and_motion": "Ag 56%, Te 40%"}, {"frequency_cm-1": 32, "symmetry": "E", "area_percent_of_strongest": null, "kinetic_energy_and_motion": "Te 43%, Ag 41%"}, {"frequency_cm-1": 36, "symmetry": "E", "area_percent_of_strongest": null, "kinetic_energy_and_motion": "In 50%, Te 47%"}, {"frequency_cm-1": 38, "symmetry": "A", "area_percent_of_strongest": null, "kinetic_energy_and_motion": "Ag 42%, Te 40%, In 18%"}, {"frequency_cm-1": 38, "symmetry": "B", "area_percent_of_strongest": null, "kinetic_energy_and_motion": "Te 40%, Ag 35%, In 23%"}, {"frequency_cm-1": 40, "symmetry": "E", "area_percent_of_strongest": null, "kinetic_energy_and_motion": "Te 47%, In 24%, Ag 17%"}, {"frequency_cm-1": 48, "symmetry": "B", "area_percent_of_strongest": null, "kinetic_energy_and_motion": "Te 35%, Ag 34%, In 27%"}, {"frequency_cm-1": 54, "symmetry": "E", "area_percent_of_strongest": null, "kinetic_energy_and_motion": "Te 44%, In 41%"}, {"frequency_cm-1": 58, "symmetry": "B", "area_percent_of_strongest": null, "kinetic_energy_and_motion": "Te 40%, In 31%, Cu 16%"}, {"frequency_cm-1": 78, "symmetry": "A", "area_percent_of_strongest": null, "kinetic_energy_and_motion": "Te 50%, In 30%, Ag 20%"}, {"frequency_cm-1": 78, "symmetry": "B", "area_percent_of_strongest": null, "kinetic_energy_and_motion": "Te 56%, In 23%"}, {"frequency_cm-1": 107, "symmetry": "E", "area_percent_of_strongest": null, "kinetic_energy_and_motion": "Ag 68%, In 16%; stretches Ag–Te"}, {"frequency_cm-1": 120, "symmetry": "E", "area_percent_of_strongest": null, "kinetic_energy_and_motion": "Ag 45%, Te 22%, Cu 21%; stretches Ag–Te"}, {"frequency_cm-1": 123, "symmetry": "B", "area_percent_of_strongest": null, "kinetic_energy_and_motion": "Ag 46%, In 25%, Te 22%; stretches Ag–Te"}, {"frequency_cm-1": 123, "symmetry": "A", "area_percent_of_strongest": null, "kinetic_energy_and_motion": "Te 100%"}, {"frequency_cm-1": 125, "symmetry": "A", "area_percent_of_strongest": null, "kinetic_energy_and_motion": "Te 100%"}, {"frequency_cm-1": 134, "symmetry": "A", "area_percent_of_strongest": null, "kinetic_energy_and_motion": "Te 99%"}, {"frequency_cm-1": 134, "symmetry": "B", "area_percent_of_strongest": null, "kinetic_energy_and_motion": "Te 97%"}, {"frequency_cm-1": 136, "symmetry": "A", "area_percent_of_strongest": null, "kinetic_energy_and_motion": "Te 100%"}, {"frequency_cm-1": 137, "symmetry": "E", "area_percent_of_strongest": null, "kinetic_energy_and_motion": "Te 58%, Ag 38%; stretches Ag–Te"}, {"frequency_cm-1": 138, "symmetry": "A", "area_percent_of_strongest": null, "kinetic_energy_and_motion": "Te 64%, Ag 36%; stretches Ag–Te"}, {"frequency_cm-1": 138, "symmetry": "B", "area_percent_of_strongest": null, "kinetic_energy_and_motion": "Te 57%, Ag 37%; stretches Ag–Te"}, {"frequency_cm-1": 150, "symmetry": "E", "area_percent_of_strongest": null, "kinetic_energy_and_motion": "Cu 45%, Te 41%; stretches Cu–Te"}, {"frequency_cm-1": 153, "symmetry": "B", "area_percent_of_strongest": null, "kinetic_energy_and_motion": "Cu 54%, Te 40%; stretches Cu–Te"}, {"frequency_cm-1": 163, "symmetry": "B", "area_percent_of_strongest": null, "kinetic_energy_and_motion": "Te 58%, In 41%"}, {"frequency_cm-1": 163, "symmetry": "E", "area_percent_of_strongest": null, "kinetic_energy_and_motion": "Te 55%, In 45%"}, {"frequency_cm-1": 165, "symmetry": "E", "area_percent_of_strongest": null, "kinetic_energy_and_motion": "In 52%, Te 46%"}, {"frequency_cm-1": 168, "symmetry": "E", "area_percent_of_strongest": null, "kinetic_energy_and_motion": "In 49%, Te 49%"}, {"frequency_cm-1": 171, "symmetry": "B", "area_percent_of_strongest": null, "kinetic_energy_and_motion": "Te 53%, In 46%"}, {"frequency_cm-1": 172, "symmetry": "E", "area_percent_of_strongest": null, "kinetic_energy_and_motion": "In 60%, Te 39%"}, {"frequency_cm-1": 173, "symmetry": "B", "area_percent_of_strongest": null, "kinetic_energy_and_motion": "In 50%, Te 47%"}, {"frequency_cm-1": 176, "symmetry": "A", "area_percent_of_strongest": null, "kinetic_energy_and_motion": "In 52%, Te 48%"}], "optical_modes_by_where_symmetry_allows_them": {"Raman": "8A", "Raman and infrared": "11B + 13E"}, "mean_electronic_permittivity": 10.44}, "structure": {"cell": {"a": 6.39, "c": 12.734}, "sites": [["Ag", "1a", 0, 0, 0], ["Ag", "2g", 0, 0.5, 0.2578], ["Cu", "1d", 0.5, 0.5, 0.5], ["In", "1b", 0, 0, 0.5], ["In", "1c", 0.5, 0.5, 0], ["In", "2g", 0, 0.5, 0.7464], ["Te", "4h", 0.2424, 0.2506, 0.1276], ["Te", "4h", 0.2641, 0.7336, 0.3834]], "relaxed_in": "r²SCAN+rVV10", "starting_structure": "a calculated one from the Materials Project"}, "ground_state": {"method": "r²SCAN+rVV10", "program": "dft", "energy_above_hull_meV_per_atom": 5, "magnetic_order": "none"}, "notes_on_the_results": {"notes": ["In r²SCAN+rVV10 the least direct gap is only 0.50 eV, under our limit of 0.7 eV, below which a response of third order depends strongly on the gap, and may not be converged. So the lines' areas are unsettled, and nothing that rests on them counts as a value.", "Its lines under 50 cm⁻¹ aren't counted among the strongest, in the shares or in the efficiencies. They lie close to the laser's own line, and their areas go nearly as the inverse square of an unsure frequency. As calculated, and in percent of the strongest line above 50 cm⁻¹, those areas are under 1 at 25, under 1 at 32, under 1 at 36, under 1 at 38, 2 at 38, 5 at 40 and under 1 at 48 cm⁻¹.", "By the unsettled areas, the line of largest area above 50 cm⁻¹, at 125 cm⁻¹ and of symmetry A, has an efficiency of 27712 × 10⁻⁹ per cm and steradian, and 56% of the area of all the transverse lines above 50 cm⁻¹. Together, they have 49385 × 10⁻⁹ per cm and steradian.", "A spectrum might not resolve the strongest and the lines at 123.2 and 123.3 cm⁻¹. As one line, they would have an efficiency of 35268 × 10⁻⁹ per cm and steradian, but only vibrations that symmetry makes equal count as one line here.", "In the vibration at 125 cm⁻¹, with the largest move of an atom taken as 0.1 Å, the first-order changes of length include +0.07 Å for Cu–Te (2.59 Å long), 0.00 to +0.08 Å for Ag–Te (2.76 to 2.77 Å long) and −0.07 to −0.02 Å for In–Te (2.80 to 2.82 Å long).", "For the three strongest lines above 50 cm⁻¹ by the unsettled areas, the sites with at least 15% of the kinetic energy are: Te1 (56%) and Te2 (43%) in the A line at 125 cm⁻¹; Te1 (54%) and Te2 (46%) in the A line at 123 cm⁻¹; Te2 (30%) and In3 (26%) in the E line at 54 cm⁻¹. An element's sites are numbered in the structure's order.", "With a least direct gap of only 0.50 eV in r²SCAN+rVV10, the Raman strengths are rough, and in our test a gap of 1.2 eV gave ZnO the wrong strongest line. They grow fast as a gap narrows, so any error in the gap shows in them, and a laser of 2.33 eV that is near the real gap, or above it, gives other strengths, by resonance."]}, "run_times": {"this_property": ["r²SCAN+rVV10 finite-difference Γ-point phonons with their ground state (16 atoms, 64 k-points): 5.4 min on 16 vCPUs (AMD EPYC).", "r²SCAN DFPT permittivity and Born charges with their ground state (16 atoms, 64 k-points, further k-points of its own for the field's response): 5.9 min on 16 vCPUs (AMD EPYC).", "r²SCAN DFPT Raman tensors and χ⁽²⁾ with their ground state (16 atoms, 32 k-points, 405-point k-mesh for the density and further k-points of its own for the field's response): 2.4 h on 16 vCPUs (Intel Xeon).", "Together these used 41 vCPU-hours."]}}